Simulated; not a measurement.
{"formula": "TaOF3", "space_group": "P4_2/mnm", "property": "effective masses", "method": {"name": "r²SCAN+rVV10 without spin–orbit coupling or phonons, as the bare bands' conductivity masses, averaged over each edge's carriers at 300 K", "program": "The DFT code and BoltzTraP2 26.3.1", "known_error": "In our tests against HSE06 with spin–orbit coupling, r²SCAN's mean masses were 8% off for the electrons of 12 semiconductors and 13% off for the holes of nine, which were mostly too light."}, "notes": ["A carrier's mass is the harmonic mean over directions.", "The distance to the next band is the least at one k-point, among the states within 0.1 eV of the edge.", "Values are capped at 50 mₑ. A heavier mass is only rough, and the interpolation's noise can make it far too light.", "Coordinates of k are in the reciprocal axes of the conventional cell.", "The remaining notes are on the crystal's structure and ground state.", "In a wide-gap oxide of Ti, V, Nb, Ta, Mo or W, the gap in r²SCAN+rVV10 is typically 0 to 15% below the measured edge of absorption, by our tests."], "caution": "The crystal's structure or ground state is in some doubt; see the notes after the results.", "values": {"electron_mass_mₑ": 0.98, "electron_masses_by_direction_mₑ": {"in the ab plane": 6.0, "along c": 0.37}, "electron_density_of_states_mass_mₑ": 2.1, "effective_density_of_conduction_states_at_300_K_per_cm3": 7.6e+19, "conduction_bottom_at": "Γ", "distance_to_the_next_conduction_band_eV": 0.0, "hole_mass_mₑ": 1.8, "hole_masses_by_direction_mₑ": {"in the ab plane": "over 50", "along c": 0.6}, "hole_density_of_states_mass_mₑ": 16, "effective_density_of_valence_states_at_300_K_per_cm3": 1.5e+21, "valence_top_at": "near k = (0.46, 0.46, 0.12)", "distance_to_the_next_valence_band_eV": 0.0}, "structure": {"cell": {"a": 8.335, "c": 3.795}, "sites": [["Ta", "4f", 0.1456, 0.1456, 0], ["O", "4g", 0.374, 0.626, 0], ["F", "4g", 0.1035, 0.8965, 0], ["F", "8i", 0.1242, 0.3653, 0]], "relaxed_in": "r²SCAN+rVV10", "starting_structure": "a calculated one from the Open Quantum Materials Database"}, "ground_state": {"method": "r²SCAN+rVV10", "program": "dft", "energy_above_hull_meV_per_atom": 72, "magnetic_order": "none"}, "notes_on_the_results": {"notes": ["Holes, whose edge lies at a point near k = (0.46, 0.46, 0.12): 150 mₑ in the ab plane and 0.60 along c, with a harmonic mean of 1.78. Their density-of-states mass, with all bands and valleys, is 15.6 mₑ. Two bands meet at the edge, to within 5 meV.", "The remaining notes are on the crystal's structure and ground state.", "The crystal lies 72 meV per atom above another structure of this formula, one from OQMD in space group Cmcm."]}, "run_times": {"this_property": ["r²SCAN+rVV10 single point with band energies, 5 runs (20 atoms, 32 k-points): from 7 s (bands at 33 k-points) to 19 s (bands at 320 k-points) on 16 vCPUs (AMD EPYC), summing to 63 s.", "r²SCAN+rVV10 single point with band energies (20 atoms, 32 k-points, bands at 1 k-point): 9 s on 4 vCPUs (AMD EPYC).", "BoltzTraP2, band interpolation and Boltzmann transport (20 atoms, 12 bands, 341 irreducible k-points): 5 s on 4 vCPUs (AMD EPYC).", "Together these used 18 vCPU-minutes."]}}